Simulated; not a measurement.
{"formula": "Ca2Ni5Si4", "space_group": "Fmmm", "property": "Bader charges", "method": {"name": "r²SCAN, with Bader's analysis of the density", "program": "our DFT code", "known_error": "In our tests on over 100 crystals, our DFT code's and VASP's mean charges of an element differed by 0.01 e in the median, and by about 0.3 e at most, in perchlorates, where our DFT code's match a calculation with all the electrons."}, "notes": ["Sites are numbered by element in the order of the structure's list, and are given only where an element's atoms differ by 0.05 e or more.", "A Bader charge is not an oxidation state: in a salt it's usually smaller, and in an alloy it also counts how the atoms share the space.", "Our own script averages the atoms' charges, and gives any maximum of the density on a bond between two like atoms of a non-metal or metalloid to those atoms.", "Electrons between the atoms, as in an electride, count as an atom's unless the density has a maximum there."], "structure": {"cell": {"a": 5.244, "b": 9.316, "c": 13.444}, "sites": [["Ca", "8i", 0, 0, 0.3638], ["Ni", "4a", 0, 0, 0], ["Ni", "8e", 0.25, 0.25, 0], ["Ni", "8f", 0.25, 0.25, 0.25], ["Si", "16m", 0, 0.1591, 0.1277]], "relaxed_in": "r²SCAN", "starting_structure": "a calculated one from the Alexandria database"}, "values": {"mean_charges_e": {"Ca": 1.4, "Ni": -0.63, "Si": 0.09}, "charges_of_unlike_sites_e": {"Ni1": -0.67, "Ni2": -0.52, "Ni3": -0.72}, "mean_basin_volumes_Å3": {"Ca": 13.0, "Ni": 15.3, "Si": 15.4}}, "ground_state": {"method": "r²SCAN", "program": "our DFT code", "energy_above_hull_meV_per_atom": 63, "magnetic_order": "none"}, "run_times": {"this_property": ["Our DFT code, r²SCAN single point with Bader charges (11 atoms, 600 k-points): 81 s on 4 vCPUs (Intel Xeon)."]}}